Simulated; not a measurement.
{"formula": "Ti4GeC2S", "space_group": "P-6m2", "property": "electric field gradients and quadrupole couplings", "method": {"name": "r²SCAN", "program": "dft", "known_error": "In our tests on 74 crystals, 83 quadrupole couplings of various elements lay typically 10% from the measured ones, and within 25% four times in five, though small ones can be far off."}, "notes": ["The gradients are for atoms at rest. Vzz is the tensor's principal value of largest size. A coupling is the size of eQVzz/h, for the isotope's tabulated quadrupole moment Q (Stone, IAEA, INDC(NDS)-0833, 2021). A site's number counts its element's sites in the structure's order."], "caution": "Some of these results are doubtful; see the notes after them.", "structure": {"cell": {"a": 3.141, "c": 12.074}, "sites": [["Ti", "2g", 0, 0, 0.3592], ["Ti", "2h", "1/3", "2/3", 0.171], ["Ge", "1a", 0, 0, 0], ["C", "2i", "2/3", "1/3", 0.2636], ["S", "1d", "1/3", "2/3", 0.5]], "relaxed_in": "r²SCAN", "starting_structure": "a calculated one from the Open Quantum Materials Database"}, "values": {"sites": {"Ti1": {"Vzz_1e21_V_per_m2": 0.17, "asymmetry": 0.0, "Vzz_axis": "along c", "isotope": "49Ti", "quadrupole_coupling_size_MHz": 1.04, "highest_NQR_line_MHz": 0.223}, "Ti2": {"Vzz_1e21_V_per_m2": 1.06, "asymmetry": 0.0, "Vzz_axis": "along c", "isotope": "49Ti", "quadrupole_coupling_size_MHz": 6.35, "highest_NQR_line_MHz": 1.36}, "Ge": {"Vzz_1e21_V_per_m2": -21.8, "asymmetry": 0.0, "isotope": "73Ge", "quadrupole_coupling_size_MHz": 103, "highest_NQR_line_MHz": 17.2}, "C": {"Vzz_1e21_V_per_m2": 0.27, "asymmetry": 0.0}, "S": {"Vzz_1e21_V_per_m2": 2.53, "asymmetry": 0.0, "isotope": "33S", "quadrupole_coupling_size_MHz": 4.24, "highest_NQR_line_MHz": 2.12}}}, "ground_state": {"method": "r²SCAN", "program": "dft", "energy_above_hull_meV_per_atom": 8, "magnetic_order": "none"}, "notes_on_the_results": {"notes": ["At Ti1, a coarser mesh of k-points changes the gradient by 7%.", "At Ge, C and S, a coarser mesh of k-points may change the gradient by up to a quarter, or by 0.04 × 10²¹ V/m² where it is small."]}, "run_times": {"this_property": ["r²SCAN single point with electric field gradients (8 atoms, 4,732 k-points): 15 s on 16 vCPUs (AMD EPYC).", "r²SCAN single point with electric field gradients (8 atoms, 2,400 k-points): 31 s on 4 vCPUs (AMD EPYC).", "Together these used 6.1 vCPU-minutes."]}}